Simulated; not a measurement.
{"title": "The resistivity that dilute O adds to Ir", "method": "Plane-wave PAW DFT in our DFT code, at 570 eV with a Fermi–Dirac smearing of 0.1 eV. In a small cell of 64 sites, r²SCAN relaxed each defect from one or more shaken starts with no symmetry, and the lowest end was searched for lower electronic and magnetic states in each functional but LAK, which is run without spin, and only where r²SCAN finds no moment. A moment that gains under 0.01 eV is dropped. That form, and up to two within 0.2 eV of it, were then relaxed with their symmetry held in a large cell of 216 sites at the crystal's own lattice, which chose between them. The resistivity is that of a lone defect in the infinite metal, to all orders in the large cell's self-consistent potential (on 3×3×3 k-points), and is averaged over its equivalent sites and orientations. One at.% is one defect for each 100 of the crystal's atoms. PBEsol, RPBE and LAK take the same structure, scaled to their own volume of the crystal. It's the cold, dilute limit, with no phonons, clusters or Kondo effect, and with no spin–orbit coupling unless that is named.", "our tests": "In our r²SCAN tests on about ten symmetric defects in six good metals, a denser mesh or a smearing of 0.04 eV changed the resistivity by at most 2%, and a cell of half the size by at most 4% (or 5% for one very weak scatterer). On 28 impurities' places, about twice as many fresh starts of the same kinds found nothing lower by more than about 0.01 eV, but other kinds of start often did. The functionals' spread is no bound on the error. Every guest between the sites also had a separate search, which began with it in a host atom's place. That found a lower form for about one in twelve, all in compounds, and their records give that form or tell of it. About half of all the guests between the sites also had a wider search in VASP, which led to a form lower than ours for about 4% of them, so some of the rest probably have one too. Where H, B, C, N, O, F, P, S, Cl or Ar stands for a host atom, it was also searched from farther off that site. That found a lower form or pair at about one site in five, as their records say. Other guests had that search only in a few roomy hosts. About 600 of the searched sites also had a wider search in VASP, which led to a still lower form or pair at about 4% of them, so some of the rest probably have one too.", "lab check": "This method passed its lab check on elemental metals. The main method differed from the measured residual resistivities of 67 solutes and vacancies, in 12 elemental metals, by 30% on average, where our limit for passing is 35%. The 6 vacancies were off by a factor of 1.6 on average (5 too high), and the 12 solutes in cobalt by a factor of 1.6 on average (11 too low). The worst was a magnetic solute, too low by a factor of 4.9 in r²SCAN, but within a quarter in three other functionals. The main method differed from 6 less certain values, among them Ru's only two, by a factor of 2.3 on average. We found no measurement for Rh, Ir or a compound.", "host": {"formula": "Ir", "structure": "fcc", "space group": "Fm-3m (225)", "a, b and c in r²SCAN, Å": [3.846, 3.846, 3.846]}, "defects": [{"defect": "O between the sites", "the added resistivity in the dilute limit, in µΩ·cm per at.%, as a mean over directions": {"r²SCAN": 4.25, "PBEsol": 4.24, "RPBE": 4.31, "LAK": 4.36}, "the methods' range, as % of their mean": 3, "that resistivity from the small cell, in r²SCAN": {"relaxed": 4.02, "relaxed, with spin–orbit coupling": 4.55}, "the relaxed defect, in r²SCAN": {"nearest atoms' distances from it, Å (and those of their sites in the perfect crystal)": ["4 Ir at 1.94 (1.67)"], "largest move of a host atom, Å": 0.28, "swelling of the crystal at a fixed number of sites, Å³, from the stress": 12.0, "Bader charge, e": -0.95}, "search": {"starts": 3, "of which ended in this form": 2, "next lowest ends, in r²SCAN": [{"eV higher, in the small cell": 2.26, "nearest atoms": {"Ir": 4}, "shortest distance, Å": 1.9}]}}, {"defect": "O bound to a vacancy on the Ir site", "the added resistivity in the dilute limit, in µΩ·cm per at.%, as a mean over directions": {"r²SCAN": 5.18, "PBEsol": 5.1, "RPBE": 5.16, "LAK": 5.39}, "the methods' range, as % of their mean": 6, "that resistivity from the small cell, in r²SCAN": {"relaxed": 5.08, "with the host's atoms left on their sites": 4.53, "relaxed, with spin–orbit coupling": 5.72}, "the relaxed defect, in r²SCAN": {"nearest atoms' distances from it, Å (and those of their sites in the perfect crystal)": ["3 Ir at 1.98 (1.88)"], "largest move of a host atom, Å": 0.14, "distance from the site's middle, Å": 1.19, "swelling of the crystal at a fixed number of sites, Å³, from the stress": 0.7, "Bader charge, e": -0.85}, "search": {"starts": 4, "of which ended in this form": 4}, "doubts": ["Some of these results are doubtful; see the notes after them."], "notes_on_the_results": {"doubts": ["Its r²SCAN energy of formation is about 0.3 eV higher than in the small cell, and so may not have converged."]}}], "where it sits": {"about": "Each place's energy over the lowest one's, in eV, with any host atom that it replaces returned to the crystal. Vibrations are left out, and this doesn't say how much dissolves.", "between the sites": {"r²SCAN": 0.42, "PBEsol": 0.4, "RPBE": 0.51}, "bound to a vacancy on the Ir site": {"r²SCAN": 0.0, "PBEsol": 0.0, "RPBE": 0.0}}, "series": ["The resistivity of O between the sites in conductors for wiring", "The resistivity of foreign atoms between the sites of Ir", "The resistivity of O in place of an atom in conductors for wiring", "The resistivity of foreign atoms on the Ir site of Ir"], "structures, in r²SCAN": {"crystal": {"primitive vectors, Å": [[0.0, 1.9228, 1.9228], [1.9228, 0.0, 1.9228], [1.9228, 1.9228, 0.0]], "atoms, Å": ["Ir 0 0 0"], "supercell, in primitive vectors": [[6, 0, 0], [0, 6, 0], [0, 0, 6]]}, "O between the sites": {"place in the crystal, Å": [0.961, 0.961, 0.961], "nearest atoms, from there": ["O 0 0 0", "Ir -1.121 -1.121 -1.121", "Ir 1.121 1.121 -1.121", "Ir 1.121 -1.121 1.121", "Ir -1.121 1.121 1.121", "Ir 2.888 0.96 0.96", "Ir -0.96 -2.888 0.96", "Ir -0.96 0.96 -2.888", "Ir 0.96 2.888 0.96", "Ir -2.888 -0.96 0.96", "Ir 0.96 0.96 2.888", "Ir -0.96 -0.96 2.888", "Ir -2.888 0.96 -0.96", "Ir -0.96 2.888 -0.96", "Ir 0.96 -0.96 -2.888", "Ir 0.96 -2.888 -0.96", "Ir 2.888 -0.96 -0.96"]}, "O bound to a vacancy on the Ir site": {"place in the crystal, Å": [0.0, 0.0, 0.0], "nearest atoms, from there": ["O 0.69 0.69 0.69", "Ir -1.893 -1.893 0.005", "Ir -1.893 0.005 -1.893", "Ir 0.005 -1.893 -1.893", "Ir -0.012 -1.938 1.919", "Ir -0.012 1.919 -1.938", "Ir -1.938 -0.012 1.919", "Ir -1.938 1.919 -0.012", "Ir 1.919 -0.012 -1.938", "Ir 1.919 -1.938 -0.012", "Ir 1.967 1.967 -0.123", "Ir 1.967 -0.123 1.967", "Ir -0.123 1.967 1.967", "Ir -3.822 -0.002 -0.002", "Ir -0.002 -3.822 -0.002", "Ir -0.002 -0.002 -3.822", "Ir -0.012 -0.012 3.834", "Ir -0.012 3.834 -0.012", "Ir 3.834 -0.012 -0.012", "Ir -3.836 -1.919 -1.919", "Ir -1.919 -3.836 -1.919", "Ir -1.919 -1.919 -3.836"]}}, "run_times": ["r²SCAN relaxation of the perfect crystal in our DFT code (1 atoms): 4 s on 8 vCPUs (AMD EPYC).", "r²SCAN relaxations from several starts, without symmetry, in our DFT code, 2 runs (64 to 65 atoms): 767 to 998 s each on 16 vCPUs (AMD EPYC).", "r²SCAN search for lower electronic states in our DFT code, 2 runs (64 to 65 atoms): 770 to 775 s each on 16 vCPUs (AMD EPYC).", "PBEsol stresses of the perfect crystal, for its volume, in our DFT code (1 atoms): 7 s on 8 vCPUs (AMD EPYC).", "PBEsol search for lower electronic states in our DFT code, 2 runs (64 to 65 atoms): 290 to 344 s each on 16 vCPUs (AMD EPYC).", "RPBE stresses of the perfect crystal, for its volume, in our DFT code (1 atoms): 7 s on 8 vCPUs (AMD EPYC).", "RPBE search for lower electronic states in our DFT code, 2 runs (64 to 65 atoms): 314 to 386 s each on 16 vCPUs (AMD EPYC).", "r²SCAN relaxation in our DFT code, 2 runs (216 to 217 atoms): 182 to 544 s each on 16 vCPUs (AMD EPYC).", "r²SCAN residual resistivity in our DFT code, 4 runs (64 to 217 atoms): 50 to 414 s each on 16 vCPUs (AMD EPYC).", "PBEsol residual resistivity in our DFT code (217 atoms): 278 s on 16 vCPUs (AMD EPYC).", "RPBE residual resistivity in our DFT code (217 atoms): 306 s on 16 vCPUs (AMD EPYC).", "LAK stresses of the perfect crystal, for its volume, in our DFT code (1 atoms): 8 s on 8 vCPUs (AMD EPYC).", "LAK residual resistivity in our DFT code (217 atoms): 380 s on 16 vCPUs (AMD EPYC).", "r²SCAN+SOC residual resistivity in our DFT code, 2 runs (64 to 65 atoms): 387 to 496 s each on 16 vCPUs (AMD EPYC).", "r²SCAN single point on the perfect supercell in our DFT code, 2 runs (64 to 216 atoms): 8 to 32 s each on 16 vCPUs (AMD EPYC).", "PBEsol single point on the perfect supercell in our DFT code (216 atoms): 30 s on 16 vCPUs (AMD EPYC).", "RPBE single point on the perfect supercell in our DFT code (216 atoms): 29 s on 16 vCPUs (AMD EPYC).", "r²SCAN stresses of the perfect crystal, for its volume, in our DFT code (1 atoms): 6 s on 8 vCPUs (AMD EPYC).", "r²SCAN residual resistivity in our DFT code, in which at least one calculation stopped for want of memory: 462 s on 16 vCPUs (AMD EPYC).", "r²SCAN residual resistivity in our DFT code (216 atoms): 373 s on 32 vCPUs (AMD EPYC).", "PBEsol residual resistivity in our DFT code, in which at least one calculation stopped for want of memory: 339 s on 16 vCPUs (AMD EPYC).", "PBEsol residual resistivity in our DFT code (216 atoms): 236 s on 32 vCPUs (AMD EPYC).", "RPBE residual resistivity in our DFT code, in which at least one calculation stopped for want of memory: 350 s on 16 vCPUs (AMD EPYC).", "RPBE residual resistivity in our DFT code (216 atoms): 223 s on 32 vCPUs (AMD EPYC).", "LAK residual resistivity in our DFT code, in which at least one calculation stopped for want of memory: 247 s on 16 vCPUs (AMD EPYC).", "LAK residual resistivity in our DFT code (216 atoms): 258 s on 32 vCPUs (AMD EPYC)."]}